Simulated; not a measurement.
{"title": "Electromigration: the electrons' wind on Si as it jumps into a vacancy of YSi", "method": "Plane-wave PAW DFT, at 570 eV with a Fermi–Dirac smearing of 0.1 eV and no spin–orbit coupling, in a cell of 128 sites at the cold lattice. r²SCAN relaxed this named jump's ends, from shaken starts, and its path, by a nudged elastic band of five images that also tried three routes to the side, and searched its start and top for lower electronic states. Other routes through the crystal weren't searched here. On a spline through that band, and with no further relaxation, 9 images (half of them by symmetry) gave self-consistent Hamiltonians on 3×3×3 k-points, which the program projected on s, p and d orbitals on 2×2×2. The highest energy is that of a parabola through the top three. The wind is from our own script, and not from that program. It sets each Hamiltonian into the infinite crystal, solves for the scattered waves at the Fermi level (broadened by 0.06 eV) to all orders, fills them as a current would with one relaxation time for all, in both spins, and sums their work on the atom and its yielding neighbours. Between images it interpolates the Hamiltonians by a cubic, and takes more points of that wherever the force peaks. PBEsol and RPBE take the same path, scaled to each one's own volume of the crystal, and start from the same spin state. This is a jump in the bulk, whereas atoms in a thin line mostly move along its boundaries and faces.", "our tests": "From cells of 64 sites to ones of 108 or 125, r²SCAN's K changed by 1 to 11% for the own atoms of Al, Cu and Mo, by 9 µΩ·cm (over half of a value near zero) for Rh's, and by 40% for Ni in NiAl. From about 100 sites to twice as many, it changed by 7% for that jump and by 4% for one of Al in CuAl2. Twice as many images changed it by 2% or less for Mn in Cu and Nb in Al3Nb, by 3 and 12 µΩ·cm (17% and nearly all, of values near zero) for Ir in IrAl and Rh in RhSi, and by 6 to 48% for Co in Cu, Rh, Ir, W and Co2Si, whose electronic state seems to switch on the way. A band of 11 images changed it by at most 5% in five crooked jumps, and twice the broadening raised Mo's by 11%. On unrelaxed jumps in PBEsol, a rough second route through the program's own linear response gave the force at the top within about 15% in Cu and Al and 35% in Mo. The single relaxation time is untested, and matters most where electrons and holes nearly cancel.", "lab check": "This method missed its lab check. Against 14 firmly measured effective charges times resistivities, nearly all in noble or simple metals, the main method had the wrong sign in 1 (sodium, whose cold cell distorted), and erred by a factor of 1.7 on average, with a wrong sign counted as tenfold. Against 14 less certain ones it had the wrong sign in 4, and the factor was 3.3. In transition metals its sign was wrong in 3 of 4. Most measurements include the direct force, and laboratories differ severalfold. We found none for Ru, Mo, Rh, Ir, W or a compound.", "host": {"formula": "YSi", "structure": "CrB type", "space group": "Cmcm (63)", "a, b and c in r²SCAN, Å": [4.283, 10.565, 3.842]}, "jump": {"sites": "from the Si site to another", "length, Å": 2.5, "in units of a, b and c": [0.0, -0.15, -0.5], "its path, in r²SCAN": "With its copies this jump leads only along chains. By itself it then carries matter only that way, so K along the jump needn't be that of the drift."}, "result": {"about": "K is the current's work over the whole jump, divided by the jump's length, the charge e and the current density. It's negative where the atom is pushed along the electrons' flow, towards the anode, and K over the metal's resistivity is the wind's part of this jump's effective charge Z*. The field's direct force isn't in it. An element's measured Z* combines all the jumps that carry it through the crystal, and a solute's also has the flow of vacancies around it.", "the wind's coefficient K, in µΩ·cm, for a current along the jump": {"r²SCAN": 30, "PBEsol": 82, "RPBE": 84}, "K with the Fermi level 0.05 eV lower and higher, in r²SCAN": [23, 38], "direction": "As calculated, with the current along the jump, the wind pushes it against the electrons' flow in each method, and their range is 83% of their mean. K's real sign may be the opposite, since this method often had the wrong sign against the few, uncertain measurements in transition metals. This record's doubts may reach the sign too.", "K for other currents, over the jump's length in their direction, in r²SCAN": {"along b": -24, "along c": 67}, "the size of its mean force at 10 MA/cm², in r²SCAN, eV/µm": 0.03, "the highest energy over the start, with no current, eV": {"r²SCAN": 0.96, "PBEsol": 0.81, "RPBE": 0.81}, "rates": {"about": "The common logarithm of (kT/h) exp(−E/kT), per second, for this jump once the vacancy is there, with the highest energy as E. The prefactor is assumed, so it may be a power of ten or two off. In our tests, larger cells changed such barriers by up to 7%, or by up to about 2.5 powers of ten at 105 °C.", "105 °C": {"r²SCAN": 0.1, "PBEsol": 2.1, "RPBE": 2.1}, "400 °C": {"r²SCAN": 6.0, "PBEsol": 7.1, "RPBE": 7.1}}}, "along the path, in r²SCAN": {"the atom's progress along the jump at each image, Å": [-0.03, 0.24, 0.57, 0.92, 1.25, 1.58, 1.93, 2.25, 2.52], "energy at each image, eV": [0.0, 0.14, 0.48, 0.82, 0.96, 0.82, 0.48, 0.14, 0.0], "K in each stretch between images, µΩ·cm": [-234, -5, 219, 80, 80, 218, -5, -234], "its nearest atoms in r²SCAN, Å": {"at the start": ["1 Si at 2.46", "1 Y at 2.92", "1 Y at 2.93", "2 Y at 2.95"], "at the top": ["4 Y at 2.88", "2 Si at 2.91"]}, "the whole defect's resistivity, µΩ·cm per at.%": {"by our script, with Ziman's formula, along the jump": {"at the start": 33.8, "at the middle image": 46.8}, "at the start, as a mean over directions": {"by that formula": 76.4, "by the program's own solver, in r²SCAN": 63.6}}}, "doubts": ["Some of these results are doubtful; see the notes after them."], "series": ["The electrons' wind on the host atoms in conductors for wiring"], "structures, in r²SCAN": {"crystal": {"primitive vectors, Å": [[0.0, 0.0, -3.8424], [-4.2829, 0.0, 0.0], [-2.1414, 5.2823, 0.0]], "atoms, Å": ["Y -2.1414 3.7982 -2.8818", "Y -4.2829 1.4841 -0.9606", "Si -2.1414 0.797 -2.8818", "Si -4.2829 4.4853 -0.9606"], "supercell, in primitive vectors": [[4, 0, 0], [-2, -1, -2], [-2, 3, -2]]}, "the jump's two sites, Å": [[-2.1414, 0.797, -2.8818], [-2.1414, -0.797, -4.8031]], "the atom and its nearest at the start, from its first site": ["Si 0 -0.018 0.049", "Si 0.001 -1.573 1.953", "Y 2.122 0.693 1.93", "Y -2.124 0.693 1.931", "Y -2.086 0.666 -1.921", "Y 2.085 0.668 -1.921", "Y 0.001 2.991 0.004", "Y -2.104 -2.28 0.034", "Y 2.104 -2.28 0.034", "Si 0 0 3.878", "Si 0 -0.018 -3.891", "Si 4.264 0 -0.002", "Si -4.266 -0.001 -0.002", "Si -2.142 3.695 1.926", "Si 2.143 3.695 1.926", "Si -2.139 3.682 -1.921", "Si 2.14 3.681 -1.921", "Y 0.001 3.01 3.862"], "the atom and its nearest at the top, from its first site": ["Si 0 -0.797 -0.961", "Y 2.226 0.73 -1.967", "Y 2.227 -2.323 0.045", "Y -2.226 -2.324 0.045", "Y -2.228 0.729 -1.966", "Si 0 -0.006 -3.759", "Si 0 -1.588 1.837", "Y 2.113 0.652 1.891", "Y -2.113 -2.245 -3.812", "Y -2.114 0.652 1.891", "Y 2.114 -2.245 -3.812", "Y 0 2.992 -0.027", "Y 0 -4.586 -1.894", "Si 4.289 -0.004 0.004", "Si 4.29 -1.589 -1.925", "Si -4.289 -1.589 -1.925", "Si -4.29 -0.005 0.004", "Y 0 -4.609 1.931", "Y 0 3.016 -3.852", "Si 0 -1.578 -5.733", "Si 0 -0.015 3.812"]}, "notes_on_the_results": {"doubts": ["The search found moments, which the wind's runs have, but the path was relaxed without them."]}, "run_times": ["r²SCAN relaxation of the perfect crystal (4 atoms): 26 s on 8 vCPUs (AMD EPYC).", "r²SCAN relaxations and nudged elastic band in the DFT code (127 atoms): 7,460 s on 16 vCPUs (AMD EPYC).", "r²SCAN single points along a jump, with their models in local orbitals, in the DFT code (127 atoms): 3,529 s on 32 vCPUs (AMD EPYC).", "PBEsol stresses of the perfect crystal, for its volume, in the DFT code (4 atoms): 21 s on 8 vCPUs (AMD EPYC).", "PBEsol single points along a jump, with their models in local orbitals, in the DFT code (127 atoms): 1,633 s on 32 vCPUs (AMD EPYC).", "RPBE stresses of the perfect crystal, for its volume, in the DFT code (4 atoms): 39 s on 8 vCPUs (AMD EPYC).", "RPBE single points along a jump, with their models in local orbitals, in the DFT code (127 atoms): 1,793 s on 32 vCPUs (AMD EPYC).", "r²SCAN residual resistivity in the DFT code (127 atoms): 1,117 s on 16 vCPUs (Intel Xeon 6975P-C)."]}